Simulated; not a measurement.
{"formula": "Zr4AgIn3", "space_group": "I4/mmm", "property": "orbital make-up of the electronic states", "method": {"name": "r²SCAN, with Löwdin's projections of the states", "program": "our DFT code", "known_error": "In our tests on 61 crystals, our DFT code and VASP agreed within 0.05 eV on a centre and 1 point on a share nine times in ten, but another choice of orbitals often changes a share by 10 to 60% of itself, and typically moves a centre by 0.1 eV, or by 0.3 for an early metal's d and 0.7 for a metal's p."}, "notes": ["Our DFT code projects the states on free atoms' orbitals, made orthogonal by Löwdin's method, and our own script averages over energy, so counts and shares are approximate.", "A shell's centre is the mean energy of the middle 80% of its filled states, over all its element's atoms, and its marks are the means around their 10% and 90% points. Its count includes its share of the bonds, so a formally empty shell has one too.", "Energies are from the Fermi level, and states are counted down to −12 eV, or −17 for Zr 4d, In 5s and In 5p. A shell may have gaps between its marks, so its centre is a mean and needn't be a level. Weight in a distant band can pull a mark far out, and the centre too.", "Densities of states are of both spins, and are converged to about 5%, except beside narrow peaks and in dips. Those at the Fermi level are averaged over about 0.1 eV, so beside a steep edge they take in its tail.", "The rest of the states lies in shells that aren't named, such as most elements' outer s, or in no orbital, as between the atoms. Most metals' empty p shells aren't projected on, so their neighbours' counts and shares take in part of that weight.", "These states are calculated without spin–orbit coupling, which would split In 5p."], "structure": {"cell": {"a": 4.433, "c": 17.408}, "sites": [["Zr", "8g", 0, 0.5, 0.1232], ["Ag", "2a", 0, 0, 0], ["In", "2b", 0, 0, 0.5], ["In", "4e", 0, 0, 0.2497]], "relaxed_in": "r²SCAN", "starting_structure": "a calculated one from the Alexandria database"}, "values": {"filled_shells": {"Zr 4d": {"electrons_per_atom": 3.1, "centre_eV": -1.53, "lower_mark_eV": -4.7, "upper_mark_eV": -0.2}, "Ag 4d": {"electrons_per_atom": 9.7, "centre_eV": -5.08, "lower_mark_eV": -5.3, "upper_mark_eV": -4.3}, "In 5s": {"electrons_per_atom": 1.1, "centre_eV": -6.11, "lower_mark_eV": -8.1, "upper_mark_eV": -2.9}, "In 5p": {"electrons_per_atom": 2.4, "centre_eV": -2.62, "lower_mark_eV": -6.0, "upper_mark_eV": -0.8}}, "states_at_the_fermi_level_per_eV_per_atom": 0.84, "mean_states_per_eV_per_atom_in_ranges_from_the_fermi_level": {"−1.5 to 0 eV": 0.81, "−0.3 to 0 eV": 0.82, "0 to 0.3 eV": 0.69, "0 to 1.5 eV": 0.55}, "shares_at_the_fermi_level_percent": {"Zr 4d": 77, "In 5p": 13, "Ag 4d": 2, "In 5s": 1, "the rest": 7}, "states_at_the_fermi_level_per_eV_per_atom_of_its_element": {"Zr 4d": 1.3, "Ag 4d": 0.11, "In 5s": 0.022, "In 5p": 0.29}}, "ground_state": {"method": "r²SCAN", "program": "our DFT code", "energy_above_hull_meV_per_atom": 25, "magnetic_order": "none"}, "notes_on_the_results": {"notes": ["Within 1.5 eV of the Fermi level the density of states, per eV and atom and averaged over about 0.1 eV, is highest (1.12) at −0.80 eV. It stays above half of that from −2.58 to +0.47 eV, which reaches beyond those 1.5 eV. Within 1.5 eV of the Fermi level it is lowest (0.41) at +0.80 eV."]}, "run_times": {"this_property": ["Our DFT code, r²SCAN single point with density of states (8 atoms, 8×8×8 k-mesh, 15×15×15 k-mesh for the density of states): 20 s on 16 vCPUs (AMD EPYC)."]}}